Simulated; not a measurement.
{"formula": "HfRhAs", "space_group": "F-43m", "property": "elastic stiffness", "method": {"name": "r²SCAN, from the stresses under strains of about 1% with the atoms relaxed, at 0 K", "program": "dft", "known_error": "In our tests of r²SCAN on semiconductors and insulators without moments, the bulk modulus was typically 6% from the measured one (167 crystals), and the shear modulus 4%, mostly too high (57)."}, "notes": ["The constants are the independent ones, in Voigt's notation.", "The first three moduli are a polycrystal's, as Hill's means of Reuss's and Voigt's bounds, and they give the sound speeds and the Debye temperature. The hydrostatic bulk modulus is a single crystal's, in the limit of zero pressure. The minimum conductivity is Cahill's estimate of what vibrations alone would carry in the same solid fully disordered, at high temperature, and isn't the crystal's.", "An elastically stable crystal can still have unstable vibrations.", "The values leave out spin–orbit coupling."], "structure": {"cell": {"a": 6.045}, "sites": [["Hf", "4a", 0, 0, 0], ["Rh", "4c", 0.25, 0.25, 0.25], ["As", "4b", 0.5, 0.5, 0.5]], "relaxed_in": "r²SCAN", "starting_structure": "a calculated one from the Alexandria database"}, "values": {"bulk_modulus_GPa": 165, "shear_modulus_GPa": 61.4, "young_modulus_GPa": 164, "poisson_ratio": 0.33, "elastically_stable": true, "elastic_constants_GPa": {"C11": 226, "C12": 135, "C44": 75.2}, "density_g_per_cm3": 10.7, "hydrostatic_bulk_modulus_GPa": 165, "bulk_modulus_bounds_GPa": [165, 165], "shear_modulus_bounds_GPa": [59.5, 63.2], "universal_anisotropy_index": 0.31, "bulk_over_shear_modulus": 2.7, "young_moduli_along_x_y_z_GPa": [125, 125, 125], "linear_compressibilities_along_x_y_z_per_TPa": [2.01, 2.01, 2.01], "longitudinal_sound_speed_km_per_s": 4.8, "transverse_sound_speed_km_per_s": 2.39, "mean_sound_speed_km_per_s": 2.69, "debye_temperature_K": 303, "minimum_lattice_thermal_conductivity_W_per_m_K": 0.77}, "ground_state": {"method": "r²SCAN", "program": "dft", "energy_above_hull_meV_per_atom": 0, "magnetic_order": "none"}, "notes_on_the_results": {"notes": ["The remaining notes are on the crystal's structure and ground state.", "At its size, the gap in r²SCAN is typically 20 to 40% too narrow, by our tests, and can be under half the real one."]}, "run_times": {"this_property": ["r²SCAN relaxation in a fixed cell for the elastic constants, 2 runs (3 atoms, 1,024 k-points, 3 steps): 33 to 34 s each on 4 vCPUs (Intel Xeon)."]}}